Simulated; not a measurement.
{"title": "On CoCl₂(10-14), one Co atom takes 1 dmae in exchange for the surface's halide", "sort": "ligand exchange", "process": "A model of a step in thermal atomic layer etching. Materials and reagents are varied systematically, so this pair needn't be a known or workable etch.", "surface": "CoCl₂(10-14). The reacting atom is one of the top Co atoms, chosen for its low coordination. It starts with 5 Cl as neighbours, of which no Cl is terminal.", "notation": "Each energy is that of its equation's right side less the left, so it's negative where energy is released. What isn't in square brackets is a gas. dmae is 2-dimethylaminoethoxide.", "series": [{"series": "On chlorides, heavier halides and chlorinated surfaces, a metal atom takes 1 dmae in exchange for the surface's halide", "what_changes": "the surface", "here": "CoCl₂(10-14)"}, {"series": "On the (10-14) face of a dichloride of the CdCl₂ type, a metal atom takes 1 dmae in exchange for the surface's halide", "what_changes": "the compound", "here": "CoCl₂"}, {"series": "On CoCl₂(10-14), one Co atom takes 1 of an anionic ligand in exchange for the surface's halide", "what_changes": "the ligand", "here": "dmae"}, {"series": "On CoCl₂(10-14), one Co atom takes one dmae after another", "what_changes": "their number", "here": 1}], "method": {"slab": "The slab was cut from the crystal, at r²SCAN+rVV10's lattice, as a stoichiometric and nonpolar one whose ending the learned potential PET-MAD chose. Both its sides were relaxed in r²SCAN+rVV10 before its lowest atoms were held. Its ions start in high spin, all parallel. The searches for lower electronic states keep that order, and no Hubbard U is used. For this record DFT relaxed all but the 18 held atoms of the slab's 72 (Co₂₄Cl₄₈), in a periodic cell of 12.70 by 12.70 Å at 67° (1.49 nm²) that is 27.5 Å high.", "dft": "Plane-wave PAW DFT in our DFT code, with a cutoff of 570 eV (around which the plane waves fade out), the Γ point alone, Gaussian smearing of 0.02 eV and a dipole correction. Each gas is one molecule in a box, at the same cutoff. Structures were converged on r²SCAN+rVV10's own forces, to 0.03 eV/Å unless a doubt says otherwise, by our optimiser, in which a learned potential only chooses the next point. Each energy is then a single point with a search for lower electronic states, magnetic ones included. The values in HSE06-D3(BJ), rev-vdW-DF2, RPBE and ωB97M-V are such single points on r²SCAN+rVV10's structures, and not those methods' own minima or saddles. RPBE has no dispersion term, so can put a state that dispersion binds, as it does a large adsorbed molecule, far too high.", "search": "Each changed surface was searched with the potential PET-MAD-S 1.6, learned from r²SCAN without spin, with D3(BJ) added, in 288 to 480 relaxations from random starts, short hot dynamics, ligands placed anew and hops of anions. That potential was shown Mg in place of Co, and Zn for the reacting atom, and in a second search Co itself there, for low spin. The lowest forms were then annealed and ranked again by a second learned potential, for further starts. Only forms in which every ligand is whole and bonded to the reacting atom, and no other metal atom has moved by over 1.6 Å, were counted. Those counts include a deeper search, from new starts and with more moves of anions, for the surface without its Co atom and 2 Cl. The vacancy was also searched without the limit on moves, which gained 0.1 eV at most. Molecules' shapes and spins were searched with the learned potential OrbMol-v2. DFT relaxed the lowest one or few of each, and its own lowest is given. A lower form may exist.", "crystal": "The bulk crystal is CoCl₂ in the space group R-3m, relaxed in r²SCAN+rVV10, with a 7×7×7 mesh of k-points. It starts as a ferromagnet, and its largest moment in μB ends at 2.7 in HSE06-D3(BJ), 2.5 in RPBE, 2.5 in rev-vdW-DF2, 2.6 in r²SCAN+rVV10 and 2.7 in ωB97M-V."}, "known_errors": ["This sort missed our check against the temperatures at which chlorosilanes and TiCl₄ begin to etch fluoride powders, which tests only an order. Over 17 cases, the energy of an atom's whole removal from one flat face in r²SCAN+rVV10 put 28 of 38 like pairs (74%) in the measured order, where the mark was 75% and chance gives 50%. Those cases rest on seven slabs, and no other ligand or sort of surface was tested.", "A search with twice the effort and another seed led DFT to a form of one of the changed surfaces over 0.1 eV lower in 11 of 46 repeated cases (by up to 1.33 eV). Those repeats were made without any deeper search. On halides, slabs with 1.5 to 2.1 times the atoms changed 12 cases' energies by 0.076 eV on average (2.1% of their mean size), and by at most 0.22. VASP, on the same structures and where it found the same total moments, changed 26 cases' energies by 0.035 eV on average (1.3% of their mean size), and by at most 0.18. A finer k-mesh changed 24 cases' energies by 0.007 eV on average (0.2% of their mean size), and by at most 0.08.", "With two or more ligands on the atom, one search alone can miss a far lower form. ", "Molecules and crystals passed our check of the changes between like cases, against measured or tabulated enthalpies, which include the vibrations that these energies lack. r²SCAN+rVV10's mean errors, with their shares of the enthalpies' mean size, were 0.17 eV (5%) for 19 sublimations of halides, 0.10 eV (9%) for 13 gaseous dimers and adducts, 0.31 eV (33%) for 9 gas reactions that each exchange two to four F for Cl (half of it from InF₃ alone) and 0.33 eV (35%) for 4 reactions that form gaseous acetylacetonates. In the first two groups its values mostly lie above the enthalpies. On r²SCAN+rVV10's structures the four shares were 4, 8, 50 and 52% in HSE06-D3(BJ); 11, 10, 39 and 46% in rev-vdW-DF2; 43, 42, 41 and 53% in RPBE; 4, 5, 35 and 24% in ωB97M-V.", "Energies are electronic ones, extrapolated to no smearing, with no zero-point, thermal or entropy terms and no spin–orbit coupling. They hold for this slab and coverage, and the slab's size wasn't varied for this case.", "These are differences between minima. No barrier was calculated, nor any decomposition of the ligands, and each gas is the one written molecule, though some would condense or form larger ones."], "doubts": ["Some of these results are doubtful; see the notes after them."], "values": [{"quantity": "energy to take up the last ligand from its acid", "definition": "[the starting surface] + Hdmae → [the surface with 1 dmae on its Co atom and 1 Cl fewer] + HCl", "eV": {"r²SCAN+rVV10": -0.58, "HSE06-D3(BJ)": -0.4, "rev-vdW-DF2": -0.45, "RPBE": 0.41, "ωB97M-V": -0.69}, "agreement": "The 4 methods with dispersion agree on the sign, and span 0.29 eV, or 50% of r²SCAN+rVV10's value. RPBE, without dispersion, has the opposite sign to r²SCAN+rVV10."}, {"quantity": "energy for the atom to leave with its ligands", "definition": "[the surface with 1 dmae on its Co atom and 1 Cl fewer] → [the surface without its Co atom and 2 Cl] + CoCl(dmae)", "eV": {"r²SCAN+rVV10": 3.29, "HSE06-D3(BJ)": 3.41, "rev-vdW-DF2": 2.43, "RPBE": 0.63, "ωB97M-V": 3.76}, "agreement": "The 4 methods with dispersion agree on the sign, and span 1.33 eV, or 40% of r²SCAN+rVV10's value. RPBE, without dispersion, has the same sign as r²SCAN+rVV10."}, {"quantity": "energy for the atom to leave as its plain halide", "definition": "[the starting surface] → [the surface without its Co atom and 2 Cl] + CoCl₂", "eV": {"r²SCAN+rVV10": 2.85, "HSE06-D3(BJ)": 3.03, "rev-vdW-DF2": 2.12, "RPBE": 0.88, "ωB97M-V": 3.11}, "agreement": "The 4 methods with dispersion agree on the sign, and span 0.99 eV, or 35% of r²SCAN+rVV10's value. RPBE, without dispersion, has the same sign as r²SCAN+rVV10."}, {"quantity": "energy of the whole removal from this site", "definition": "[the starting surface] + Hdmae → [the surface without its Co atom and 2 Cl] + CoCl(dmae) + HCl", "eV": {"r²SCAN+rVV10": 2.71, "HSE06-D3(BJ)": 3.01, "rev-vdW-DF2": 1.98, "RPBE": 1.05, "ωB97M-V": 3.07}, "agreement": "The 4 methods with dispersion agree on the sign, and span 1.09 eV, or 40% of r²SCAN+rVV10's value. RPBE, without dispersion, has the same sign as r²SCAN+rVV10."}, {"quantity": "energy of the whole removal from the bulk crystal", "definition": "[one Co atom's share of the bulk crystal] + Hdmae → CoCl(dmae) + HCl", "eV": {"r²SCAN+rVV10": 2.17, "HSE06-D3(BJ)": 2.34, "rev-vdW-DF2": 1.75, "RPBE": 0.94, "ωB97M-V": 2.34}, "agreement": "The 4 methods with dispersion agree on the sign, and span 0.59 eV, or 27% of r²SCAN+rVV10's value. RPBE, without dispersion, has the same sign as r²SCAN+rVV10."}], "notes": ["HSE06-D3(BJ)'s values are less sure, since the program warned of the starting surface, the surface with 1 dmae on its Co atom and 1 Cl fewer and the surface without its Co atom and 2 Cl (dispersion reference change).", "D3's coefficients for Co switch near these structures, by a step of about 0.05 eV for each such atom, so HSE06-D3(BJ)'s values, and any that build on them, are less sure."], "states": {"about": "All of these are r²SCAN+rVV10's, unless a key names another method. An atom's number is its place in the cell, and a bonded neighbour is any atom within about 1.3 times the sum of the covalent radii. Atoms' moments are Hirshfeld's. A slab's gap and edges are those of the whole thin slab at its k-points, surface states and underside included, so they aren't the material's own. Where a molecule has no bound empty level, its LUMO is a state of its box. The dipole is the whole cell's, and is positive where its positive end is on top. Numbers differ from state to state. Positions are those of the reacting atom, its ligands and their bonded neighbours, or of the atoms around a vacancy, with the vacuum along +z.", "each": [{"state": "the starting surface", "formula": "Co₂₄Cl₄₈", "bonded_neighbours_Å": {"Co15": "Cl63 2.32, Cl62 2.32, Cl44 2.35, Cl60 2.49, Cl45 2.49"}, "bonds_that_tie_it_to_the_surface_Å": {"Co15": [2.32, 2.32, 2.35, 2.49, 2.49]}, "bader_charges_e": {"Co15": 1.21}, "moments_muB": {"cell": 72.0, "Co15": 2.64, "sizes on the other Co": "2.62 to 2.64"}, "gap_eV": {"r²SCAN+rVV10": 1.56, "HSE06-D3(BJ)": 3.9}, "band_edges_from_the_vacuum_eV": {"r²SCAN+rVV10": {"highest_filled": -6.66, "lowest_empty": -5.1}, "HSE06-D3(BJ)": {"highest_filled": -7.62, "lowest_empty": -3.72}}, "dipole_e_Å": 0.01, "positions_Å": "Co15 14.56 9.95 13.64; Cl44 14.70 9.74 11.30; Cl45 14.06 7.51 13.74; Cl60 17.00 9.46 13.74; Cl62 15.25 12.11 14.14; Cl63 12.31 10.15 14.15"}, {"state": "the surface with 1 dmae on its Co atom and 1 Cl fewer", "formula": "Co₂₄C₄H₁₀NOCl₄₇", "other_starts_relaxed_by_dft_lie_higher_by_eV": [0.0, 0.0, 0.0, 0.0, 0.01, 0.12, 0.18], "bonded_neighbours_Å": {"Co15": "O72 2.14, Cl62 2.29, Cl44 2.33, Cl61 2.35, Cl59 2.50"}, "bonds_that_tie_it_to_the_surface_Å": {"Co15": [2.29, 2.33, 2.35, 2.5]}, "ligands'_bonds_to_metal_atoms_Å": ["dmae: O72–Co7 2.06, O72–Co15 2.14, O72–Co17 2.16, N75–Co17 2.18"], "rise_from_its_starting_place_Å": -0.14, "bader_charges_e": {"Co15": 1.23, "O72": -1.19, "N75": -1.05, "sum over the ligands": -0.52}, "moments_muB": {"cell": 72.0, "Co15": 2.64, "O72": 0.16, "sizes on the other Co": "2.62 to 2.64"}, "gap_eV": {"r²SCAN+rVV10": 1.29, "HSE06-D3(BJ)": 3.85}, "band_edges_from_the_vacuum_eV": {"r²SCAN+rVV10": {"highest_filled": -5.58, "lowest_empty": -4.28}, "HSE06-D3(BJ)": {"highest_filled": -6.78, "lowest_empty": -2.93}}, "dipole_e_Å": 0.7, "positions_Å": "Co7 14.13 7.42 11.37; Co15 14.54 9.94 13.49; Co17 11.90 7.89 13.92; Cl44 14.72 9.79 11.18; Cl59 16.97 9.42 13.72; Cl61 15.28 12.08 14.14; Cl62 12.32 10.24 13.99; O72 13.99 7.87 13.38; C73 14.61 7.01 14.33; C74 14.21 7.51 15.71; N75 12.74 7.41 15.88; C76 12.40 6.08 16.41; C77 12.26 8.41 16.85; H78 15.69 7.02 14.22; H79 14.26 5.99 14.17; H80 14.50 8.56 15.81; H81 14.72 6.95 16.50; H82 12.81 5.98 17.43; H83 12.82 5.30 15.78; H84 11.32 5.96 16.44; H85 12.73 8.24 17.83; H86 12.51 9.41 16.50; H87 11.18 8.33 16.95"}, {"state": "Hdmae", "formula": "C₄H₁₁NO", "bonded_neighbours_Å": {"H1": "O2 0.97"}, "bader_charges_e": {"H1": 0.57, "O2": -1.14, "N5": -1.05}}, {"state": "HCl", "formula": "HCl", "bonded_neighbours_Å": {"H1": "Cl2 1.28"}, "bader_charges_e": {"H1": 0.29, "Cl2": -0.29}}, {"state": "the surface without its Co atom and 2 Cl", "formula": "Co₂₃Cl₄₆", "other_starts_relaxed_by_dft_lie_higher_by_eV": [0.93], "bonded_neighbours_Å": {"Cl43": "Co7 2.34, Co23 2.34", "Cl59": "Co10 2.22, Co23 2.44", "Cl60": "Co16 2.22, Co7 2.44", "Co23": "Cl43 2.34, Cl53 2.43, Cl59 2.44, Cl56 2.50, Cl50 2.50, Cl48 2.52", "Co7": "Cl43 2.34, Cl53 2.43, Cl60 2.44, Cl45 2.50, Cl32 2.51, Cl30 2.52", "Co10": "Cl59 2.22, Cl58 2.27, Cl57 2.29, Cl56 2.29", "Co16": "Cl60 2.22, Cl61 2.27, Cl47 2.29, Cl45 2.29"}, "moments_muB": {"cell": 69.0, "sizes on the other Co": "2.60 to 2.64"}, "gap_eV": {"r²SCAN+rVV10": 1.39, "HSE06-D3(BJ)": 3.7}, "dipole_e_Å": 0.09, "positions_Å": "Co7 14.15 7.48 11.44; Co10 18.08 11.65 13.58; Co16 11.62 7.37 13.58; Co23 16.99 9.37 11.44; Cl43 14.69 9.75 11.33; Cl59 17.01 9.72 13.85; Cl60 13.81 7.60 13.85"}, {"state": "CoCl(dmae)", "formula": "CoC₄H₁₀NOCl", "other_starts_relaxed_by_dft_lie_higher_by_eV": [0.0], "bonded_neighbours_Å": {"Co1": "O3 1.79, N6 2.11, Cl2 2.14"}, "bader_charges_e": {"Co1": 1.14, "Cl2": -0.67, "O3": -1.14, "N6": -1.06}, "moments_muB": {"molecule": 3.0, "Co1": 2.58, "O3": 0.17}, "homo_lumo_gap_eV": {"r²SCAN+rVV10": 1.73, "HSE06-D3(BJ)": 3.98}, "positions_Å": "Co1 6.43 8.10 7.99; Cl2 6.48 6.37 9.24; O3 6.23 9.29 6.66; C4 7.02 10.44 6.74; C5 7.29 10.77 8.21; N6 7.68 9.52 8.92; C7 9.07 9.14 8.62; C8 7.49 9.64 10.36; H9 6.51 11.30 6.28; H10 7.97 10.31 6.20; H11 6.36 11.11 8.67; H12 8.05 11.55 8.34; H13 9.77 9.90 9.01; H14 9.21 9.05 7.55; H15 9.28 8.18 9.09; H16 8.12 10.44 10.78; H17 6.44 9.87 10.57; H18 7.73 8.69 10.84"}, {"state": "CoCl₂", "formula": "CoCl₂", "bonded_neighbours_Å": {"Co1": "Cl2 2.06, Cl3 2.06"}, "bader_charges_e": {"Co1": 1.06, "Cl3": -0.53}, "moments_muB": {"molecule": 3.0, "Co1": 2.58, "Cl2": 0.21, "Cl3": 0.21}}]}, "notes_on_the_results": {"doubts": ["The program warned of the electronic state or energy of CoCl(dmae) (changed spin)."]}, "run_times": ["r²SCAN+rVV10 relaxation in our DFT code, with the learned potential PET-MAD choosing the steps, 13 runs (69 to 87 atoms): 333 to 1,918 s each on 16 vCPUs (AMD EPYC, AMD EPYC 9755, Intel Xeon 6975P-C).", "r²SCAN+rVV10 single point in our DFT code, with a search for lower electronic states, 13 runs (69 to 87 atoms): 234 to 847 s each on 16 vCPUs (AMD EPYC, AMD EPYC 9755).", "search for low forms with the learned potential PET-MAD and D3(BJ), 6 runs (69 to 87 atoms): 781 to 1,533 s each on 16 vCPUs (AMD EPYC).", "search for low forms with the learned potential PET-MAD and D3(BJ) (72 atoms): 906 s on 32 vCPUs (Intel Xeon).", "rev-vdW-DF2 single point in our DFT code, with a search for lower electronic states, 4 runs (69 to 87 atoms): 100 to 535 s each on 16 vCPUs (AMD EPYC, AMD EPYC 9755).", "RPBE single point in our DFT code, with a search for lower electronic states, 4 runs (69 to 87 atoms): 73 to 510 s each on 16 vCPUs (AMD EPYC, Intel Xeon Platinum 8488C).", "HSE06-D3(BJ) single point in our DFT code, with a search for lower electronic states, 3 runs (69 to 87 atoms): 38 to 68 s each on one H100.", "ωB97M-V single point in our DFT code, with a search for lower electronic states, 3 runs (69 to 72 atoms): 124 to 126 s each on one H200.", "anneals by molecular dynamics, and relaxations with a learned potential, and not DFT, 3 runs (69 to 87 atoms): 33 to 108 s each on one shared H100.", "ωB97M-V single point in our DFT code, with a search for lower electronic states (87 atoms): 230 s on one H100.", "search for a molecule's low forms with the learned potential OrbMol-v2, 4 runs (2 to 18 atoms): 9 to 60 s each on 8 vCPUs (AMD EPYC).", "r²SCAN+rVV10 relaxation of a molecule in our DFT code, with the learned potential OrbMol-v2 choosing the steps, 5 runs (2 to 18 atoms): 13 to 570 s each on 16 vCPUs (AMD EPYC, Intel Xeon).", "r²SCAN+rVV10 single point of a molecule in our DFT code, with a search for lower electronic states, 3 runs (2 to 17 atoms): 37 to 79 s each on 8 vCPUs (AMD EPYC).", "rev-vdW-DF2 single point of a molecule in our DFT code, with a search for lower electronic states, 3 runs (2 to 17 atoms): 21 to 40 s each on 8 vCPUs (AMD EPYC).", "RPBE single point of a molecule in our DFT code, with a search for lower electronic states, 3 runs (2 to 17 atoms): 9 to 25 s each on 8 vCPUs (AMD EPYC).", "HSE06-D3(BJ) single point of a molecule in our DFT code, with a search for lower electronic states, 2 runs (3 to 17 atoms): 17 s each on one H200.", "ωB97M-V single point of a molecule in our DFT code, with a search for lower electronic states, 2 runs (3 to 17 atoms): 19 to 27 s each on one H200.", "HSE06-D3(BJ) single point of a molecule in our DFT code, with a search for lower electronic states (2 atoms): 17 s on 8 vCPUs (AMD EPYC).", "ωB97M-V single point of a molecule in our DFT code, with a search for lower electronic states (2 atoms): 60 s on 8 vCPUs (AMD EPYC).", "r²SCAN+rVV10 single point of a molecule in our DFT code, with a search for lower electronic states, 2 runs (18 atoms): 110 to 233 s each on 16 vCPUs (AMD EPYC, Intel Xeon).", "rev-vdW-DF2 single point of a molecule in our DFT code, with a search for lower electronic states (18 atoms): 99 s on 16 vCPUs (Intel Xeon 6975P-C).", "RPBE single point of a molecule in our DFT code, with a search for lower electronic states (18 atoms): 181 s on 16 vCPUs (AMD EPYC).", "HSE06-D3(BJ) single point of a molecule in our DFT code, with a search for lower electronic states (18 atoms): 28 s on one H100.", "ωB97M-V single point of a molecule in our DFT code, with a search for lower electronic states (18 atoms): 46 s on one H100.", "HSE06-D3(BJ) single point in our DFT code, with a search for lower electronic states (69 atoms): 52 s on one H200.", "r²SCAN+rVV10 single point of the bulk crystal in our DFT code, with a search for lower electronic states (3 atoms): 8 s on 16 vCPUs (AMD EPYC).", "rev-vdW-DF2 single point of the bulk crystal in our DFT code, with a search for lower electronic states (3 atoms): 6 s on 16 vCPUs (AMD EPYC).", "RPBE single point of the bulk crystal in our DFT code, with a search for lower electronic states (3 atoms): 6 s on 16 vCPUs (AMD EPYC).", "HSE06-D3(BJ) single point of the bulk crystal in our DFT code, with a search for lower electronic states (3 atoms): 100 s on 16 vCPUs (AMD EPYC).", "ωB97M-V single point of the bulk crystal in our DFT code, with a search for lower electronic states (3 atoms): 30 s on one H200."]}